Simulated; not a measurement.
{"formula": "MgNbRuIn", "space_group": "F-43m", "property": "Bader charges", "method": {"name": "r²SCAN, with Bader's analysis of the density", "program": "our DFT code", "known_error": "In our tests on over 100 crystals, our DFT code's and VASP's mean charges of an element differed by 0.01 e in the median, and by about 0.3 e at most, in perchlorates, where our DFT code's match a calculation with all the electrons."}, "notes": ["A Bader charge is not an oxidation state: in a salt it's usually smaller, and in an alloy it also counts how the atoms share the space.", "Our own script averages the atoms' charges, and gives any maximum of the density on a bond between two like atoms of a non-metal or metalloid to those atoms.", "The remaining notes are on the crystal's structure and ground state.", "In an intermetallic compound, boride, carbide or silicide of a transition metal, the gap in r²SCAN can be too wide as well as too narrow."], "structure": {"cell": {"a": 6.46}, "sites": [["Mg", "4a", 0, 0, 0], ["Nb", "4c", 0.25, 0.25, 0.25], ["Ru", "4b", 0.5, 0.5, 0.5], ["In", "4d", 0.75, 0.75, 0.75]], "relaxed_in": "r²SCAN", "starting_structure": "a calculated one from the Open Quantum Materials Database"}, "values": {"mean_charges_e": {"Mg": 1.56, "Nb": 0.55, "Ru": -1.68, "In": -0.43}, "mean_basin_volumes_Å3": {"Mg": 5.4, "Nb": 17.8, "Ru": 23.5, "In": 20.7}}, "ground_state": {"method": "r²SCAN", "program": "our DFT code", "energy_above_hull_meV_per_atom": 70, "magnetic_order": "none"}, "run_times": {"this_property": ["Our DFT code, r²SCAN single point with Bader charges (4 atoms, 8×8×8 k-mesh): 8 s on 4 vCPUs (AMD EPYC)."]}}